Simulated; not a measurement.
{"formula": "KNaSO4", "space_group": "P3m1", "property": "Seebeck coefficient against doping and temperature", "of": {"carriers": "holes"}, "method": {"name": "Boltzmann equation at a constant relaxation time, on HSE06's bands with spin–orbit coupling, as our own script fitted them to its levels and r²SCAN's", "program": "The DFT code and BoltzTraP2 26.3.1", "known_error": "In our only tests with gaps over 1 eV in r²SCAN, on three oxides and TiCoSb, whose gaps reach 2.2 eV, it fell short of all 14 measured coefficients, typically by a third."}, "notes": ["BoltzTraP2 interpolated the bands from 46 k-points that symmetry leaves distinct, and misses further points near the edges by about 2 meV.", "Each mass is that of one parabolic band with as many holes and the same conductivity or Seebeck coefficient.", "The values without an axis are for grains of all orientations side by side.", "While one sign of carrier conducts, the coefficient depends on how the relaxation time changes with energy, and not on its length. The second set of values has scattering in proportion to the density of states, which in doped crystals missed measurements by more, nearly always falling short, and sometimes had the wrong sign.", "Doping only moves the Fermi level in the static crystal's bands, which is crude at 10²¹ per cm³. Phonon drag and polarons are left out, and whether the crystal can be so doped or so heated isn't calculated.", "The remaining notes are on the crystal's structure and ground state.", "The gap in r²SCAN is typically 20 to 30% too narrow, by our tests."], "caution": "Some of these results are doubtful; see the notes after them.", "values": {"net_doping_per_cm3": [1e+18, 1e+19, 1e+20, 1e+21], "seebeck_coefficient_microvolt_per_K": {"300 K": [811, 613, 414, 214], "600 K": [860, 662, 463, 264], "900 K": [891, 692, 494, 296]}, "seebeck_coefficient_with_scattering_by_density_of_states_microvolt_per_K": {"300 K": [800, 602, 404, 206], "600 K": [851, 653, 455, 256], "900 K": [885, 687, 488, 290]}, "seebeck_coefficient_by_axis_microvolt_per_K": {"a": {"300 K": [811, 612, 414, 214], "600 K": [864, 666, 467, 269], "900 K": [898, 699, 501, 303]}, "c": {"300 K": [812, 613, 415, 214], "600 K": [852, 654, 455, 256], "900 K": [877, 678, 480, 280]}}, "conductivity_over_relaxation_time_1e18_per_ohm_m_s": {"300 K": [0.0042, 0.042, 0.42, 4.0], "600 K": [0.0028, 0.028, 0.28, 2.7], "900 K": [0.0021, 0.021, 0.21, 2.0]}, "conductivity_over_relaxation_time_by_axis_1e18_per_ohm_m_s": {"a": {"300 K": [0.0041, 0.041, 0.41, 3.9], "600 K": [0.0028, 0.028, 0.28, 2.7], "900 K": [0.0021, 0.021, 0.21, 2.1]}, "c": {"300 K": [0.0044, 0.044, 0.44, 4.2], "600 K": [0.0029, 0.029, 0.29, 2.8], "900 K": [0.002, 0.02, 0.2, 2.0]}}, "fermi_level_below_the_valence_band_top_eV": {"300 K": [-0.2, -0.14, -0.08, -0.02], "600 K": [-0.44, -0.32, -0.2, -0.08], "900 K": [-0.7, -0.52, -0.34, -0.16]}, "conductivity_mass_in_electron_masses": {"300 K": [6.7, 6.7, 6.7, 7.1], "600 K": [10, 10, 10, 10], "900 K": [13, 13, 13, 14]}, "seebeck_mass_in_electron_masses": {"300 K": [12, 12, 12, 11], "600 K": [8.5, 8.5, 8.5, 8.2], "900 K": [7.2, 7.2, 7.2, 7.1]}, "highest_power_factor_over_relaxation_time_1e10_W_per_m_K2_s": {"300 K": 18, "600 K": 19, "900 K": 18}, "doping_at_that_power_factor_per_cm3": {"300 K": 1e+21, "600 K": 1e+21, "900 K": 1e+21}, "seebeck_coefficient_at_that_power_factor_microvolt_per_K": {"300 K": 214, "600 K": 264, "900 K": 296}, "gap_of_these_bands_eV": 7.08}, "structure": {"cell": {"a": 5.581, "c": 7.16}, "sites": [["K", "1a", 0, 0, 0], ["K", "1b", "1/3", "2/3", 0.3328], ["Na", "1a", 0, 0, 0.4988], ["Na", "1c", "2/3", "1/3", 0.7011], ["S", "1b", "1/3", "2/3", 0.7718], ["S", "1c", "2/3", "1/3", 0.2258], ["O", "1b", "1/3", "2/3", 0.9756], ["O", "1c", "2/3", "1/3", 0.0205], ["O", "3d", 0.1891, 0.8109, 0.6981], ["O", "3d", 0.8107, 0.1893, 0.2984]], "relaxed_in": "r²SCAN", "starting_structure": "a calculated one from the Materials Project"}, "ground_state": {"method": "r²SCAN", "program": "dft", "energy_above_hull_meV_per_atom": 14, "magnetic_order": "none"}, "notes_on_the_results": {"notes": ["The holes are so heavy that they may hop rather than move in bands, which the calculation assumes.", "The bands are r²SCAN's, corrected by a fit to HSE06's own levels at 49 k-points. Near the edges the fit misses a point that is left out of it by about 1 meV, on average.", "The bands have a gap of 7.08 eV, against a gap of 6.01 eV in r²SCAN with spin–orbit coupling.", "Within 0.3 eV of their top, the valence bands have maxima at A (one valley, shared by 2 bands), at A (one valley, 0.05 eV lower), at Γ (one valley, shared by 2 bands, 0.17 eV lower), at K (2 valleys, 0.19 eV lower) and further off at other points. Valleys with a barrier of under 15 meV between them count as one.", "The highest power factor is sought among the dopings of 10¹⁷ to 10²¹ per cm³ that give the coefficient the carriers' own sign, and leave the Fermi level within 0.5 eV of the gap. At 300, 600 and 900 K it is still rising at one of those limits."]}, "run_times": {"this_property": ["r²SCAN+SOC single point with band energies, 4 runs (14 atoms, 4×4×4 k-mesh): from 9 s (bands at 3 k-points) to 16 s (bands at 48 k-points) on 16 vCPUs (AMD EPYC), summing to 50 s.", "Gaussian-process model of a hybrid's correction to the bands, 3 runs: 1 to 2 s each on 4 vCPUs (AMD EPYC), summing to 5 s.", "HSE06+SOC single point with band energies, 2 runs (14 atoms, 18 k-points, light settings): 2.9 min (bands at 18 k-points) and 3.5 min (bands at 25 k-points) on 16 vCPUs (AMD EPYC).", "BoltzTraP2, band interpolation and Boltzmann transport (14 atoms, 14 bands, 46 irreducible k-points): 6 s on 4 vCPUs (AMD EPYC).", "BoltzTraP2, band interpolation and search for valleys (14 atoms, 14 bands, 46 irreducible k-points): 3 s on 4 vCPUs (AMD EPYC).", "Together these used 1.9 vCPU-hours."]}}